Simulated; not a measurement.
{"formula": "CsAgUTe3", "space_group": "Cmcm", "property": "refractive index and optical absorption", "method": {"name": "r²SCAN+rVV10 by independent particles, moved to HSE06's gap, without excitons, local fields, phonons or spin–orbit coupling", "program": "dft", "known_error": "We have no test on magnets, and in our tests on 54 other crystals with direct gaps over 1.2 eV, it missed the refractive index measured below the gap by 3% on average."}, "notes": ["Spin–orbit coupling, which is left out, splits a partly filled f shell, and may change the gap and this spectrum markedly.", "The onsets share the error of HSE06's gap. We have no test on such magnets, and in our tests on four magnetic dioxides of actinides HSE06 missed the measured gap by 0.3 eV on average.", "The remaining notes are on the crystal's structure and ground state.", "A partly filled 5f shell has several states in r²SCAN, and a calculation can end in one that is up to 0.1 eV per atom above the lowest, with another gap and another ranking of the magnetic orders.", "The ground state's moments on uranium are the spins alone, without the orbital moments that spin–orbit coupling brings. The real moments on uranium, and their order, may be quite different, or they may vanish.", "With moments on an open 5f shell, the gap in r²SCAN+rVV10 was typically one to two thirds of HSE06's in our tests, both without spin–orbit coupling, which may narrow them.", "With spin–orbit coupling a gap in r²SCAN+rVV10 is usually too narrow, so it needn't be nearer the real one than the gap without.", "r²SCAN+rVV10 can choose the wrong magnetic order, or give one to a crystal that really has none."], "caution": "The crystal's structure or ground state is in some doubt; see the notes after the results.", "values": {"refractive_index_at_long_wavelengths": 2.63, "electronic_permittivity": 6.94, "refractive_index_at_589_nm": 2.67, "refractive_index_at_589_nm_by_polarisation": {"along a": 2.88, "along b": 2.67, "along c": 2.67}, "birefringence_at_long_wavelengths": 0.353, "birefringence_at_589_nm": 0.215, "abbe_number": null, "onset_of_direct_absorption_at_1_per_μm_eV": 1.89, "onset_above_band_gap_eV": 0.37, "onset_of_direct_absorption_at_10_per_μm_eV": 2.01, "direct_absorption_at_589_nm_per_μm": 12, "efficiency_of_an_ideal_solar_cell_0.5_μm_thick_by_direct_absorption_percent": 19.2}, "structure": {"cell": {"a": 4.455, "b": 16.588, "c": 11.584}, "sites": [["Cs", "4c", 0, 0.2522, 0.25], ["Ag", "4c", 0, 0.5405, 0.25], ["U", "4a", 0, 0, 0], ["Te", "4c", 0, 0.938, 0.25], ["Te", "8f", 0, 0.3738, 0.5452]], "relaxed_in": "r²SCAN+rVV10", "starting_structure": "a calculated one from the Open Quantum Materials Database"}, "ground_state": {"method": "r²SCAN+rVV10", "program": "dft", "energy_above_hull_meV_per_atom": 0, "magnetic_order": "antiferromagnetic"}, "notes_on_the_results": {"notes": ["Every transition is moved up by 1.09 eV, which makes the least direct gap 1.69 eV, as in HSE06. The band gap in HSE06 is 1.53 eV, and without phonons nothing is absorbed between the two.", "The transition across r²SCAN+rVV10's least direct gap is forbidden or nearly so: its Kane energy 2|p|²/m is under 0.01 eV. The first transition at that point whose mean Kane energy is 1 eV or more lies 2.65 eV higher.", "Some polarisation reaches 1 per μm at 1.88 eV, and at 2.03 eV all of them do, a spread of 0.14 eV. By axis, it is first reached at 1.90 eV along a, 2.03 eV along b and 1.88 eV along c.", "Up to 9 eV, the mean ε₂, smoothed, has 7 peaks, of which the lowest in energy and the most prominent are 2.4 at 2.1 eV, 4.6 at 3.1 eV, 7.2 at 4.7 eV and 7.4 at 6.0 eV.", "Light of 589 nm lies above the direct gap, so the index there is the real part of a complex one, which we haven't tested and which can change fast with the wavelength. The mean index doesn't rise from 656 nm to 486, where it is 3.17 and 3.05, so it has no Abbe number.", "Sunlight (AM1.5G) offers 28.1 mA/cm² above the band gap of 1.53 eV, of which a film 500 nm thick on a mirror, with no reflection at its front, absorbs 17.1 by direct transitions. With only the radiative loss of a perfect absorber with that gap, a film's efficiency would be 19.2%. That is as uncertain as the absorption near the edge.", "The shift exceeds the gap that it corrects, so the strength of the absorption near the edge is uncertain. Where that absorption is strong, the index is uncertain too, even at long wavelengths. In a magnet one shift for all transitions is crude, and those within an ion's own shell, which colour many such crystals, are missing. With uranium, spin–orbit coupling could lower the edge by anything from almost nothing to about 1.2 eV, depending on which states form it. If p, d or f levels of uranium and Te form a band edge, spin–orbit coupling mixes them, which can brighten a weak or forbidden transition, though not one that parity forbids, and can shrink the spread between polarisations. r²SCAN+rVV10 misplaces the f levels of uranium, so the transitions from or to them are unreliable.", "The remaining notes are on the crystal's structure and ground state.", "The ground state's band edges weren't searched for again with spin–orbit coupling, so its gap with that may be too wide."]}, "run_times": {"this_property": ["HSE06 single point with band energies, 2 runs (24 atoms, 8 k-points, bands at 5 k-points, spin-polarised): 27 to 37 min each on 32 vCPUs (AMD EPYC).", "PBEsol+U single point, 2 runs (24 atoms, 4 k-points, spin-polarised): 45 s to 6.2 min each on 4 vCPUs (AMD EPYC).", "PBEsol+U search for the lowest filling of the orbitals (24 atoms, 4 k-points, spin-polarised, light settings): 9.8 min on 4 vCPUs (AMD EPYC).", "r²SCAN+rVV10 single point with independent-particle optics, with its SCF unconverged, 2 runs (24 atoms, 48 k-points, spin-polarised): 9.6 min (1 k-point for the optics, 89 empty bands) and 9.7 min (193 empty bands) on 16 vCPUs (AMD EPYC).", "r²SCAN+rVV10 single point with independent-particle optics, 2 runs (24 atoms, 48 k-points, spin-polarised): 13 min (1 k-point for the optics, 89 empty bands) and 69 min (193 empty bands) on 32 vCPUs.", "Together these used 84 vCPU-hours."]}}